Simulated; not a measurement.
{"formula": "La2Rh3Si5", "space_group": "Ibam", "property": "plasma frequency and Fermi velocity", "method": {"name": "r²SCAN", "program": "The DFT code and BoltzTraP2 26.3.1", "known_error": "In our tests on 28 metals, its plasma frequencies missed the measured ones by 13% in the median and were mostly too high, most of all in the magnets Fe and FeSn, at 1.7 and 2.6 times the measured."}, "notes": ["BoltzTraP2 interpolated the bands from 13200 irreducible k-points. The sums over the Fermi surface are at 300 K, without spin–orbit coupling. The plasma frequency is Drude's, unscreened. All electrons are taken to have one mean free path λ, which isn't calculated. Correlations that make electrons heavier are left out."], "values": {"plasma_frequency_eV": 2.54, "rms_fermi_velocity_1e5_m_per_s": 3.02, "resistivity_times_mean_free_path_1e-16_ohm_m2": 25.4, "lowest_plasma_frequency_eV": 2.11, "highest_plasma_frequency_eV": 2.95, "resistivity_times_mean_free_path_along_best_axis_1e-16_ohm_m2": 19.7, "resistivity_times_mean_free_path_along_worst_axis_1e-16_ohm_m2": 35.9}, "structure": {"cell": {"a": 10.027, "b": 11.903, "c": 5.866}, "sites": [["La", "8j", 0.2327, 0.3697, 0], ["Rh", "4a", 0, 0, 0.25], ["Rh", "8j", 0.1101, 0.6384, 0], ["Si", "4b", 0.5, 0, 0.25], ["Si", "8g", 0, 0.2261, 0.25], ["Si", "8j", 0.1492, 0.1075, 0]], "relaxed_in": "r²SCAN", "starting_structure": "a calculated one from the Materials Project"}, "ground_state": {"method": "r²SCAN", "program": "dft", "energy_above_hull_meV_per_atom": 0, "magnetic_order": "none"}, "notes_on_the_results": {"notes": ["The plasma frequency is 2.95 eV along c, 2.50 along b and 2.11 along a, with a root mean square of 2.54.", "The resistivity times λ is 19.7 × 10⁻¹⁶ Ω m² along c, 25.4 along b and 35.9 along a, with a harmonic mean of 25.4."]}, "run_times": {"this_property": ["r²SCAN single point with band energies, 34 runs (20 atoms, 144 k-points): from 12 s (bands at 51 k-points) to 96 s (bands at 943 k-points) on 16 vCPUs (AMD EPYC), summing to 37 min.", "BoltzTraP2, band interpolation and Boltzmann transport, 5 runs (20 atoms, 7 bands): from 3 s (51 irreducible k-points) to 20 s (1,976 irreducible k-points) on 4 vCPUs (AMD EPYC), summing to 33 s.", "BoltzTraP2, band interpolation and Boltzmann transport, 2 runs (20 atoms, 7 bands): 98 s (6,141 irreducible k-points) and 9.1 min (13,200 irreducible k-points) on 32 vCPUs (AMD EPYC).", "Together these used 16 vCPU-hours."]}}